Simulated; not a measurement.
{"formula": "FeNi2P", "space_group": "Pnma", "property": "magnetic ground state among collinear orders", "method": {"name": "r²SCAN", "program": "dft", "known_error": "On metals of V to Ni other than oxides and halides in our tests, it told rightly whether a magnet has a net moment or is an antiferromagnet in 82 of 96, made strong magnets' net moments 14% too large on average, and gave moments to 13 of 22 that have no magnetic order. Its competing phases and elements may have used any of our builds. Put on one zero, their energies agreed within 0.13 meV per atom in nine of ten, but about one magnetic run in fifty ended in another state."}, "notes": ["The moments are spins alone, and a site's is that within a sphere whose radius is about 0.4 of its atom's shortest bond.", "Moments that are too large can reverse the polarisation's sign, as they do in iron.", "r²SCAN puts the magnetic metals Cr, Fe and Co too low in energy beside many of their compounds, so one that has been made can seem unstable, most of all where that element is among its competing phases.", "In our tests r²SCAN made most magnetic metals' net moments too large, a few by over half. A weak moment can be several times too large, and even a large one may not be real."], "caution": "Some of these results are doubtful; see the notes after them.", "structure": {"cell": {"a": 6.357, "b": 6.407, "c": 4.436}, "sites": [["Fe", "4c", 0.0407, 0.25, 0.1107], ["Ni", "8d", 0.1749, 0.0572, 0.6043], ["P", "4c", 0.3809, 0.25, 0.8943]], "relaxed_in": "r²SCAN", "starting_structure": "a calculated one from the Alexandria database"}, "values": {"magnetic_order": "ferromagnetic", "kind_of_order_is_decided_in_this_method": false, "net_moment_μB_per_formula_unit": 3.12, "magnetisation_T": 0.81, "site_moments_μB": {"Fe": 2.9, "Ni": 0.18}, "spin_polarisation_at_fermi_level_percent": -7, "list_of_orders": [{"order": "parallel spins", "energy_meV_per_magnetic_atom": 0}, {"order": "spins opposed in half of the Fe–Fe pairs at 3.39 Å, none at 3.41 Å and none at 4.44 Å", "energy_meV_per_magnetic_atom": 35}, {"order": "spins opposed in none of the Fe–Fe pairs at 3.39 Å, half at 3.41 Å and all at 4.44 Å", "energy_meV_per_magnetic_atom": 39}, {"order": "spins opposed in half of the Fe–Fe pairs at 3.39 Å, none at 3.41 Å and all at 4.44 Å", "energy_meV_per_magnetic_atom": 46}, {"order": "spins opposed in all of the Fe–Fe pairs at 3.39 Å, half at 3.41 Å and all at 4.44 Å", "energy_meV_per_magnetic_atom": 80}]}, "ground_state": {"method": "r²SCAN", "program": "dft", "energy_above_hull_meV_per_atom": 55}, "notes_on_the_results": {"notes": ["By their coarse meshes of k-points, the list's energies can be several meV off.", "The polarisation is averaged over about 0.1 eV, and is negative since it favours the minority spin.", "The magnetic order is undecided, since the lowest states are too close to rank with confidence. One of them has opposed spins and no net moment, and the values are for another.", "This is the lowest state found from 13 collinear starts. The list's distances and energies, per Fe, are from rougher runs with fewer k-points, on the structure relaxed from parallel spins. With the two compared states relaxed and with the full k-points, the best other state (spins opposed in half of the pairs at 3.39 Å, none at 3.41 Å and all at 4.44 Å) lies 3.4 meV per Fe higher. The list leaves out further states, from +50 up.", "The best other state, which lay at +46 meV per Fe in the rougher runs, has relaxed into a structure that differs from the ground state's by a strain of up to 2.0% and shifts of up to 0.09 Å. A start with parallel spins that is relaxed from there reaches no clearly lower form."]}}